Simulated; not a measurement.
{"reaction": "SiMe3(NiPr2) → SiMe3(NHiPr) + propene", "what": "Loss of an alkene from NiPr2 in (diisopropylamino)trimethylsilane, in the gas", "ligands": {"Me": "methyl", "NiPr2": "diisopropylamido", "NHiPr": "isopropylamido"}, "about": "Each species is calculated as one uncharged molecule in vacuum, in its lowest form found, whatever its form in a real solid, liquid or vapour. Molecules are chosen to fill series, and some have never been made.", "series": ["Loss of an alkene from NiPr2 in MMe3(NiPr2), in the gas", "Loss of an alkene from X in SiMe3X, in the gas", "Loss of an alkene from NiPr2 in Si(NiPr2)Z3, in the gas"], "method": {"program": "The DFT code, in Gaussian basis sets, with all electrons and scalar relativity (X2C).", "structures": "Shapes, conformers and spins were searched with the learned potential OrbMol-v2. The lowest few of each spin were then relaxed in PBE0-D3(BJ), which also gave the harmonic vibrations. That used x2c-TZVPPall on C and H, and the energies' basis on other atoms.", "energies": "Single points on those structures, each with a search for lower electronic states, in x2c-TZVPPall (quadruple zeta from K on) with added diffuse functions, and with no counterpoise correction. Open shells are unrestricted, and so is a singlet where that lowers it. Each species has the spin that is lowest in ωB97M-V, which is the main method. ωB97M(2) is a double hybrid.", "CCSD(T)": "On restricted Hartree–Fock orbitals, in x2c-TZVPPall, plus MP2's change on going to x2c-QZVPPall with added diffuse functions. Hf to Hg instead have cc-pwCVTZ-PP and cc-pwCVQZ-PP, with core potentials. The valence is correlated, with any shells just under it, and the rest is frozen. It isn't extrapolated to a complete basis.", "thermal_terms": "An ideal gas at 1 bar, of rigid rotors with PBE0-D3(BJ)'s unscaled harmonic vibrations. The entropy of modes under about 100 cm⁻¹ is damped by Grimme's formula. Only one conformer counts, so entropies and free energies of floppy molecules are rough. All the methods share these terms, and the spin–orbit shift.", "charges_and_bond_orders": "Intrinsic charges and spin populations come from the DFT code's own form of intrinsic atomic orbitals, and bond orders are Wiberg–Mayer indices in similar orbitals.", "spin_orbit_coupling": "Only degenerate radicals' first-order lowering is counted, from their PBE0 orbitals, or for a free atom from the DFT code's built-in PBE atom."}, "check_against_measurements": "This kind of step is unchecked, as the check had no such case. On 16 measured enthalpies of reductive elimination (of H2, CH4, SiH4 or a halogen, mostly from groups 13 and 14), ωB97M-V is off by a mean of 11 kJ/mol (3.7%), and passes the marks that were set beforehand.", "check_of_the_search": "Of 139 random reactions that were searched again, with 2.5 times the effort and other random starts, 0 of 263 species and 2 of 32 saddles came out over 4 kJ/mol lower. The largest fall in a barrier was 41 kJ/mol (13%). The reaction enthalpies moved by a mean of 0.1 kJ/mol (0.04%). That leaves out 1 whose repeat hadn't ended.", "products_less_reactants": {"enthalpy_at_298_K_kJ_per_mol": {"ωB97M-V": 55.0, "PBE0-D3(BJ)": 62.1, "r²SCAN-D4": 52.2, "ωB97M(2)": 55.9, "CCSD(T)": 53.1}, "agreement": "The 5 values agree on its sign. They span 10 kJ/mol, or 18% of ωB97M-V's.", "its_parts_kJ_per_mol": {"ωB97M-V electronic energy": 66.3, "spin–orbit shift": 0.0, "PBE0-D3(BJ) zero-point energy": -15.1, "heating to 298 K": 3.8}, "PBE0-D3(BJ)_entropy_at_298_K_J_per_mol_K": 201, "ωB97M-V_Gibbs_energy_at_1_bar_kJ_per_mol": {"298 K": -5, "500 K": -46, "700 K": -86}, "D3(BJ)_dispersion's_part_of_PBE0's_value_kJ_per_mol": 25.7}, "barrier": {"path": "One step, in the reactant's spin, in which a hydrogen moves from the alkyl group's second carbon to the ligand's donor atom, whose bond to that group breaks. No other mechanism was searched, and one may be faster.", "search": "It's the lowest found in 32 tries with the learned potential OrbMol-v2, refined in PBE0-D3(BJ). Only the potential's own saddle, which lies close by, was followed downhill to both sides.", "check_against_measurements": "This kind of step is unchecked, as the check had no such case. A check on 9 measured activation energies (of β-hydride elimination from alkyls of B, Al and Ga, and of the decay of SiH4, Si2H6 and GeH4) missed its marks, as only 5 gave a saddle in PBE0. With ωB97M-V added for such saddles, 9 of the same cases give one, and ωB97M-V is off by a mean of 10 kJ/mol (6.3%), and most on Si2H6, whose saddle lies under its products. Its changes between like molecules are 83% off, and too few are clear for a verdict.", "from_the_separate_reactants_to_the_saddle_without_tunnelling": {"enthalpy_at_298_K_kJ_per_mol": {"ωB97M-V": 279.2, "PBE0-D3(BJ)": 273.6, "r²SCAN-D4": 267.6, "ωB97M(2)": 281.1, "CCSD(T)": 281.0}, "agreement": "The 5 values agree on its sign. They span 14 kJ/mol, or 5% of ωB97M-V's.", "its_parts_kJ_per_mol": {"ωB97M-V electronic energy": 295.1, "spin–orbit shift": 0.0, "PBE0-D3(BJ) zero-point energy": -15.6, "heating to 298 K": -0.3}, "PBE0-D3(BJ)_entropy_at_298_K_J_per_mol_K": -4, "ωB97M-V_Gibbs_energy_at_1_bar_kJ_per_mol": {"298 K": 281, "500 K": 281, "700 K": 282}, "D3(BJ)_dispersion's_part_of_PBE0's_value_kJ_per_mol": -3.0}, "saddle_in_PBE0-D3(BJ)": {"imaginary_wavenumber_cm⁻¹": 946, "breaking": [{"bond": "C–H", "length_Å": 1.714, "order": 0.26}, {"bond": "N–C", "length_Å": 1.633, "order": 0.78}], "forming": [{"bond": "N–H", "length_Å": 1.13, "order": 0.58}], "moving_hydrogen's_intrinsic_charge_e": 0.3, "centre's_intrinsic_charge_e": 1.25, "atoms_Å": "Si 0.000 0.000 0.000; C 1.757 -0.595 -0.192; H 2.177 -0.875 0.776; H 1.772 -1.477 -0.838; H 2.416 0.153 -0.632; C -0.637 0.748 -1.587; H -0.053 1.621 -1.883; H -1.683 1.050 -1.506; H -0.564 0.013 -2.393; C -1.062 -1.456 0.492; H -0.702 -1.928 1.408; H -2.113 -1.201 0.625; H -1.002 -2.201 -0.307; C -2.352 1.963 1.290; C -1.102 1.672 2.099; C -1.367 0.643 3.185; N 0.064 1.271 1.278; C 1.056 2.501 0.867; C 1.976 2.482 2.029; C 0.309 3.768 0.522; H -3.124 2.375 1.945; H -2.171 2.684 0.495; H -2.757 1.052 0.843; H -0.780 2.586 2.607; H -1.708 -0.307 2.775; H -0.464 0.468 3.771; H -2.143 1.014 3.857; H 1.533 2.120 -0.039; H 3.020 2.321 1.767; H 1.867 3.337 2.697; H 0.899 1.148 2.029; H -0.191 4.197 1.392; H 1.050 4.498 0.193; H -0.421 3.647 -0.281"}}, "rates": {"method": "Transition-state theory for this one path, with no tunnelling or recrossing. It's capped where the step or its reverse would outrun the collisions of hard spheres 5 Å across. It's the forward rate alone, in the high-pressure limit, so a small molecule at a reactor's pressure can be far slower, and a surface far faster. The rates aren't checked against measurements, and an error of 10 kJ/mol changes one 8-fold at 300 °C. The methods share their entropies, whose error can be tenfold too, and isn't in the spread.", "200 °C": {"log10_of_the_rate_per_s": {"ωB97M-V": -18.0, "PBE0-D3(BJ)": -17.4, "r²SCAN-D4": -16.8, "ωB97M(2)": -18.3, "CCSD(T)": -18.2}, "spread_across_methods_in_powers_of_ten": 1.5, "in_ωB97M-V": {"set_by": "the saddle", "ΔH_kJ_per_mol": 279, "log10_of_the_prefactor_of_exp(−ΔH/RT)_per_s": 12.8}}, "300 °C": {"log10_of_the_rate_per_s": {"ωB97M-V": -12.6, "PBE0-D3(BJ)": -12.1, "r²SCAN-D4": -11.5, "ωB97M(2)": -12.8, "CCSD(T)": -12.7}, "spread_across_methods_in_powers_of_ten": 1.2, "in_ωB97M-V": {"set_by": "the saddle", "ΔH_kJ_per_mol": 279, "log10_of_the_prefactor_of_exp(−ΔH/RT)_per_s": 12.9}}, "400 °C": {"log10_of_the_rate_per_s": {"ωB97M-V": -8.7, "PBE0-D3(BJ)": -8.3, "r²SCAN-D4": -7.8, "ωB97M(2)": -8.9, "CCSD(T)": -8.9}, "spread_across_methods_in_powers_of_ten": 1.1, "in_ωB97M-V": {"set_by": "the saddle", "ΔH_kJ_per_mol": 279, "log10_of_the_prefactor_of_exp(−ΔH/RT)_per_s": 13.0}}}, "species": [{"species": "SiMe3(NiPr2)", "name": "(diisopropylamino)trimethylsilane", "formula": "C9H23NSi", "spin": "singlet", "starts_relaxed": {"by the learned potential": 32, "by DFT, until clearly higher": 1}, "in_PBE0-D3(BJ)": {"bonds_to_the_centre": [{"ligand": "Me", "count": 3, "distances_Å": {"Si–C": 1.877}, "bond_order": 0.88, "relaxed_force_constant_N_per_m": 278, "ligand's_intrinsic_charge_e": -0.3}, {"ligand": "NiPr2", "count": 1, "distances_Å": {"Si–N": 1.735}, "bond_order": 0.86, "relaxed_force_constant_N_per_m": 390, "ligand's_intrinsic_charge_e": -0.34}], "angles_degrees": {"C–Si–C": [107, 108], "C–Si–N": [109, 112, 113]}, "centre's_charge_e": {"intrinsic": 1.26, "Bader": 2.93}, "dipole_moment_D": 0.45, "highest_filled_level_eV": -5.91, "orbital_gap_eV": 5.67, "zero_point_energy_kJ_per_mol": 805.3, "entropy_at_298_K_J_per_mol_K": 527, "strongest_harmonic_infrared_bands_[cm⁻¹,km/mol]": [[850, 189], [1227, 184], [1270, 96], [3122, 159], [3129, 97]], "atoms_Å": "Si 0.000 0.000 0.000; C 1.757 -0.579 -0.316; H 2.273 -0.811 0.618; H 1.727 -1.492 -0.917; H 2.358 0.147 -0.867; C -0.708 0.580 -1.642; H -0.153 1.441 -2.024; H -1.754 0.878 -1.543; H -0.653 -0.210 -2.396; C -0.981 -1.496 0.560; H -0.543 -1.951 1.451; H -2.030 -1.281 0.767; H -0.953 -2.239 -0.241; C -2.408 1.761 1.395; C -1.073 1.577 2.108; C -1.191 0.591 3.264; N 0.025 1.252 1.201; C 1.071 2.268 1.093; C 1.838 2.444 2.398; C 0.563 3.607 0.563; H -3.184 2.073 2.098; H -2.328 2.518 0.613; H -2.743 0.832 0.930; H -0.829 2.545 2.555; H -1.496 -0.396 2.917; H -0.233 0.488 3.775; H -1.935 0.934 3.988; H 1.789 1.893 0.358; H 2.251 1.490 2.729; H 2.659 3.153 2.271; H 1.195 2.829 3.194; H -0.143 4.073 1.254; H 1.392 4.305 0.425; H 0.060 3.477 -0.396"}}, {"species": "SiMe3(NHiPr)", "name": "(isopropylamino)trimethylsilane", "formula": "C6H17NSi", "spin": "singlet", "starts_relaxed": {"by the learned potential": 32, "by DFT, until clearly higher": 3}, "in_PBE0-D3(BJ)": {"bonds_to_the_centre": [{"ligand": "Me", "count": 3, "distances_Å": {"Si–C": 1.873}, "bond_order": 0.86, "relaxed_force_constant_N_per_m": 282, "ligand's_intrinsic_charge_e": -0.31}, {"ligand": "NHiPr", "count": 1, "distances_Å": {"Si–N": 1.724}, "bond_order": 0.87, "relaxed_force_constant_N_per_m": 396, "ligand's_intrinsic_charge_e": -0.36}], "angles_degrees": {"C–Si–C": [108, 110, 111], "C–Si–N": [106, 109, 113]}, "centre's_charge_e": {"intrinsic": 1.3, "Bader": 2.94}, "dipole_moment_D": 0.44, "highest_filled_level_eV": -6.34, "orbital_gap_eV": 6.08, "zero_point_energy_kJ_per_mol": 580.8, "entropy_at_298_K_J_per_mol_K": 464, "strongest_harmonic_infrared_bands_[cm⁻¹,km/mol]": [[850, 152], [904, 129], [1204, 88], [1270, 97], [3125, 73]], "atoms_Å": "Si 0.000 0.000 0.000; C 1.558 -1.032 0.120; H 2.450 -0.402 0.110; H 1.564 -1.621 1.039; H 1.640 -1.726 -0.721; C -0.196 1.089 1.507; H 0.652 1.771 1.603; H -0.251 0.492 2.420; H -1.101 1.698 1.442; C 0.136 1.061 -1.543; H -0.732 1.716 -1.648; H 1.031 1.688 -1.518; H 0.195 0.441 -2.441; C -2.080 -3.348 -0.448; C -1.656 -2.021 -1.061; C -2.691 -1.525 -2.064; N -1.375 -1.039 -0.033; H -3.007 -3.222 0.120; H -1.315 -3.716 0.236; H -2.259 -4.105 -1.215; H -0.718 -2.190 -1.603; H -3.645 -1.342 -1.561; H -2.866 -2.258 -2.856; H -2.368 -0.590 -2.523; H -2.185 -0.789 0.512"}}, {"species": "propene", "name": "propene", "formula": "C3H6", "smiles": "C=CC", "spin": "singlet"}], "run_times": ["search over shapes, conformers and spins, with the learned potential OrbMol-v2, 3 runs (9 to 34 atoms): 18 to 277 s each on 4 vCPUs (AMD EPYC).", "PBE0-D3(BJ) relaxations and vibrations, in the DFT code (34 atoms): 167 s on 16 vCPUs (AMD EPYC).", "single points in four functionals, with PBE0's charges and bond orders, in the DFT code, 2 runs (34 atoms): 151 to 172 s each on 16 vCPUs (AMD EPYC).", "PBE0-D3(BJ) relaxations and vibrations, in the DFT code (25 atoms): 159 s on 8 vCPUs (AMD EPYC).", "single points in four functionals, with PBE0's charges and bond orders, in the DFT code (25 atoms): 149 s on 8 vCPUs (AMD EPYC).", "PBE0-D3(BJ) relaxations and vibrations, in the DFT code (9 atoms): 12 s on 4 vCPUs (AMD EPYC).", "single points in four functionals, with PBE0's charges and bond orders, in the DFT code (9 atoms): 27 s on 4 vCPUs (AMD EPYC).", "CCSD(T) in a triple-zeta basis, and MP2 in a quadruple-zeta one, in the DFT code, 2 runs (34 atoms): 57 to 62 s each on one H200.", "CCSD(T) in a triple-zeta basis, and MP2 in a quadruple-zeta one, in the DFT code (25 atoms): 378 s on 32 vCPUs (AMD EPYC).", "CCSD(T) in a triple-zeta basis, and MP2 in a quadruple-zeta one, in the DFT code (9 atoms): 7 s on 8 vCPUs (AMD EPYC).", "search for the saddle point, with the learned potential OrbMol-v2 (34 atoms): 1,237 s on 4 vCPUs (AMD EPYC).", "PBE0-D3(BJ) saddle search and vibrations, in the DFT code (34 atoms): 162 s on 16 vCPUs (AMD EPYC)."]}